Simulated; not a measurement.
{"formula": "CsCr3S5", "space_group": "C2/m", "property": "band gap", "method": {"name": "HSE06, without phonons or spin–orbit coupling", "program": "dft", "known_error": "In our tests on 44 magnetic insulators of 3d metals, HSE06 missed the measured gap, mostly an edge of absorption, by 0.7 eV on average, and was usually too wide."}, "notes": ["The least direct gap is taken within one spin.", "HSE06 can open a false gap in a magnetic chalcogenide, pnictide or intermetallic compound of V, Cr, Fe, Co or Ni that is really a metal, or make a real gap far too wide: in one of our tests three times the measured one.", "Coordinates of k are in the reciprocal axes of the conventional cell.", "The remaining notes are on the crystal's structure and ground state.", "r²SCAN can choose the wrong magnetic order, or give one to a crystal that really has none."], "structure": {"cell": {"a": 19.909, "b": 3.558, "c": 12.259, "beta": 122.92}, "sites": [["Cs", "4i", 0.2465, 0, 0.3405], ["Cr", "2a", 0, 0, 0], ["Cr", "2c", 0, 0, 0.5], ["Cr", "4i", 0.336, 0, 0.1098], ["Cr", "4i", 0.4902, 0, 0.7369], ["S", "4i", 0.0783, 0, 0.8988], ["S", "4i", 0.0841, 0, 0.4098], ["S", "4i", 0.2409, 0, 0.8841], ["S", "4i", 0.4241, 0, 0.8496], ["S", "4i", 0.4256, 0, 0.349]], "relaxed_in": "r²SCAN", "starting_structure": "a calculated one from the Open Quantum Materials Database"}, "values": {"band_gap_eV": 2.05, "gap_type": "between opposite spins", "valence_top_at": "zone-boundary point k = (1, 0, 0)", "conduction_bottom_at": "Γ", "least_direct_gap_eV": 2.12, "least_direct_gap_at": "Γ"}, "ground_state": {"method": "r²SCAN", "program": "dft", "energy_above_hull_meV_per_atom": 0, "band_gap_eV": 1.24, "magnetic_order": "ferrimagnetic"}, "notes_on_the_results": {"notes": ["The valence top is in the majority spin, and the conduction bottom in the other."]}, "run_times": {"this_property": ["HSE06 single point with band energies (18 atoms, 24 k-points, bands at 4 k-points, spin-polarised): 65 s on 16 vCPUs (Intel Xeon)."]}}